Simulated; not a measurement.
{"formula": "ScIr2Zn", "space_group": "P4/mmm", "property": "electric field gradients and quadrupole couplings", "method": {"name": "r²SCAN", "program": "dft", "known_error": "These runs use's own PAW data, which differ from the ground state's."}, "notes": ["The gradients are for atoms at rest. Vzz is the tensor's principal value of largest size. A coupling is the size of eQVzz/h, for the isotope's tabulated quadrupole moment Q (Stone, IAEA, INDC(NDS)-0833, 2021).", "Spin–orbit coupling is left out, which can move the gradients at and beside Ir. In our tests it moved some heavy elements' by next to nothing, and Bi's in Bi₂Se₃ by over half."], "caution": "Some of these results are doubtful; see the notes after them.", "structure": {"cell": {"a": 3.143, "c": 6.08}, "sites": [["Sc", "1a", 0, 0, 0], ["Ir", "2h", 0.5, 0.5, 0.2663], ["Zn", "1b", 0, 0, 0.5]], "relaxed_in": "r²SCAN", "starting_structure": "a calculated one from the Alexandria database"}, "values": {"sites": {"Sc": {"Vzz_1e21_V_per_m2": 0.33, "asymmetry": 0.0, "isotope": "45Sc", "quadrupole_coupling_size_MHz": 1.74, "highest_NQR_line_MHz": 0.373}, "Ir": {"Vzz_1e21_V_per_m2": -3.32, "asymmetry": 0.0, "Vzz_axis": "along c (towards a neighbouring Ir)", "isotope": "191Ir", "quadrupole_coupling_size_MHz": 65.5, "highest_NQR_line_MHz": 32.8}, "Zn": {"Vzz_1e21_V_per_m2": -0.41, "asymmetry": 0.0, "isotope": "67Zn", "quadrupole_coupling_size_MHz": 1.21, "highest_NQR_line_MHz": 0.363}}}, "ground_state": {"method": "r²SCAN", "program": "dft", "energy_above_hull_meV_per_atom": 25, "magnetic_order": "none"}, "notes_on_the_results": {"notes": ["By Löwdin's projections in the DFT code, Ir's d orbitals hold 8.27 electrons, and dxy + dx²−y² − (dxz + dyz)/2 − dz² is −0.02, with z along the axis of Vzz. These counts move charge from anions to cations, so they compare only between sites with like neighbours, and to about 0.03 electron. A positive imbalance makes Vzz more positive, but uneven p orbitals, which aren't counted, often outweigh it.", "The gradient at Ir is less sure than the known error says.", "At Sc and Zn, a coarser mesh of k-points may change the gradient by up to a quarter, or by 0.04 × 10²¹ V/m² where it is small."]}, "run_times": {"this_property": ["r²SCAN single point with electric field gradients (4 atoms, 16,250 k-points): 77 s on 4 vCPUs (Intel Xeon).", "r²SCAN single point with electric field gradients on a coarser k-mesh as a check (4 atoms, 6,498 k-points): 49 s on 4 vCPUs (Intel Xeon).", "r²SCAN single point (4 atoms, 3,388 k-points): 22 s on 4 vCPUs (AMD EPYC).", "Together these used 9.9 vCPU-minutes."]}}